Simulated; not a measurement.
{"formula": "Tl3V2F7", "space_group": "I4/mmm", "property": "refractive index and optical absorption", "method": {"name": "r²SCAN+U by independent particles, moved to HSE06's gap, without excitons, local fields, phonons or spin–orbit coupling", "program": "dft", "known_error": "We have no test on magnets, and in our tests on 54 other crystals with direct gaps over 1.2 eV, it missed the refractive index measured below the gap by 3% on average."}, "notes": ["In a magnet one shift for all transitions is crude, and those within an ion's own shell, which colour many such crystals, are missing. If p, d or f levels of Tl form a band edge, spin–orbit coupling mixes them, which can brighten a weak or forbidden transition, though not one that parity forbids, and can shrink the spread between polarisations.", "HSE06 can hold up moments and open a false gap in a compound that is really a metal, as many with one d electron or a mixed valence are.", "The onsets share the error of HSE06's gap. In our tests on 44 magnetic insulators of 3d metals, HSE06 missed the measured gap, mostly an edge of absorption, by 0.7 eV on average, and was usually too wide.", "The remaining notes are on the crystal's structure and ground state.", "In our tests on five chlorides and bromides, the gap in r²SCAN with a U was up to 1.5 eV too narrow. We have tested no fluoride, whose gap may be several eV too narrow.", "With spin–orbit coupling a gap in r²SCAN+U is usually too narrow, so it needn't be nearer the real one than the gap without.", "r²SCAN+U can choose the wrong magnetic order, or give one to a crystal that really has none."], "caution": "Some of these results are doubtful; see the notes after them.", "structure": {"cell": {"a": 4.167, "c": 22.324}, "sites": [["Tl", "2a", 0, 0, 0], ["Tl", "4e", 0, 0, 0.1875], ["V", "4e", 0, 0, 0.4055], ["F", "2b", 0, 0, 0.5], ["F", "4e", 0, 0, 0.313], ["F", "8g", 0, 0.5, 0.095]], "relaxed_in": "r²SCAN+U (U = 1 eV on V)", "starting_structure": "a calculated one from the Alexandria database"}, "values": {"refractive_index_at_long_wavelengths": 1.86, "electronic_permittivity": 3.45, "refractive_index_at_589_nm": 1.93, "refractive_index_at_589_nm_by_polarisation": {"across c": 1.92, "along c": 1.96}, "birefringence_at_long_wavelengths": 0.009, "birefringence_at_589_nm": 0.037, "abbe_number": null, "onset_of_direct_absorption_at_1_per_μm_eV": 2.27, "onset_above_band_gap_eV": 0.29, "onset_of_direct_absorption_at_10_per_μm_eV": 5.25, "direct_absorption_at_589_nm_per_μm": 0.47, "efficiency_of_an_ideal_solar_cell_0.5_μm_thick_by_direct_absorption_percent": 13.9}, "ground_state": {"method": "r²SCAN+U", "program": "dft", "energy_above_hull_meV_per_atom": 18, "magnetic_order": "antiferromagnetic"}, "notes_on_the_results": {"notes": ["Every transition is moved up by 0.82 eV, which makes the least direct gap 1.98 eV, as in HSE06. That is also its band gap.", "The transition across r²SCAN+U's least direct gap is forbidden or nearly so: its Kane energy 2|p|²/m is under 0.01 eV. No transition at that point up to 3.0 eV higher has a mean Kane energy of 1 eV.", "Some polarisation reaches 1 per μm at 2.19 eV, and at 2.80 eV all of them do, a spread of 0.61 eV. By axis, it is first reached at 2.79 eV across c and 2.19 eV along c.", "Up to 9 eV, the mean ε₂, smoothed by 0.1 eV, has peaks of 0.33 at 2.9 eV, 4.2 at 6.5 eV and 3.9 at 7.7 eV.", "Light of 589 nm lies above the direct gap, so the index there is the real part of a complex one, which we haven't tested and which can change fast with the wavelength. The mean index rises by 0.0237 from 656 to 486 nm, for an Abbe number of 39.4, which doesn't count, since the crystal absorbs at or near those wavelengths.", "Sunlight (AM1.5G) offers 15.1 mA/cm² above the band gap of 1.98 eV, of which a film 500 nm thick on a mirror, with no reflection at its front, absorbs 9.1. With only the radiative loss of a perfect absorber with that gap, a film's efficiency would be 13.9%.", "Spin–orbit coupling, which is left out, narrows the band gap by an estimated 0.20 eV, and may move the onsets by as much. The absorption at 589 nm could then be much stronger."]}, "run_times": {"this_property": ["HSE06 single point with band energies (24 atoms, 20 k-points, bands at 8 k-points, spin-polarised): 78 s on 16 vCPUs (Intel Xeon).", "r²SCAN+U single point with independent-particle optics (24 atoms, 100 k-points, 214 bands, k·p interpolation between the k-points, spin-polarised): 1.7 min on 16 vCPUs (Intel Xeon).", "r²SCAN+U single point with independent-particle optics (24 atoms, 100 k-points, 1 k-point for the optics, 52 empty bands, spin-polarised): 71 s on 16 vCPUs (Intel Xeon).", "Together these used 67 vCPU-minutes."]}}